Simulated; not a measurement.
{"formula": "Cd2GeI6", "space_group": "R-3m", "property": "effective masses", "method": {"name": "r²SCAN+rVV10 without spin–orbit coupling or phonons, as the bare bands' conductivity masses, averaged over each edge's carriers at 300 K", "program": "The DFT code and BoltzTraP2 26.3.1", "known_error": "In our tests against HSE06 with spin–orbit coupling, r²SCAN's mean masses were 8% off for the electrons of 12 semiconductors and 13% off for the holes of nine, which were mostly too light."}, "notes": ["A carrier's mass is the harmonic mean over directions.", "The distance to the next band is the least at one k-point, among the states within 0.1 eV of the edge.", "Spin–orbit coupling on its heavy atoms can change the masses markedly.", "Values are capped at 50 mₑ. A heavier mass is only rough, and the interpolation's noise can make it far too light.", "Coordinates of k are in the reciprocal axes of the conventional cell.", "The remaining notes are on the crystal's structure and ground state.", "The gap of a halide in r²SCAN+rVV10 is typically 25 to 35% too narrow, by our tests."], "values": {"electron_mass_mₑ": 0.54, "electron_masses_by_direction_mₑ": {"in the ab plane": 0.44, "along c": 1.0}, "electron_density_of_states_mass_mₑ": 1.2, "effective_density_of_conduction_states_at_300_K_per_cm3": 3.4e+19, "conduction_bottom_at": "zone-boundary point k = (0, 0.5, 1)", "distance_to_the_next_conduction_band_eV": 0.05, "hole_mass_mₑ": 1.4, "hole_masses_by_direction_mₑ": {"in the ab plane": 0.93, "along c": "over 50"}, "hole_density_of_states_mass_mₑ": 4.9, "effective_density_of_valence_states_at_300_K_per_cm3": 2.7e+20, "valence_top_at": "near k = (0.09, 0.09, 1.39)", "distance_to_the_next_valence_band_eV": 0.48}, "structure": {"cell": {"a": 4.238, "c": 62.205}, "sites": [["Cd", "6c", 0, 0, 0.4445], ["Ge", "3a", 0, 0, 0], ["I", "6c", 0, 0, 0.0834], ["I", "6c", 0, 0, 0.1945], ["I", "6c", 0, 0, 0.3053]], "relaxed_in": "r²SCAN+rVV10", "starting_structure": "a calculated one, made by putting other elements into a structure from the Materials Project or the Crystallography Open Database and relaxing it with the learned potential PET-OMat"}, "ground_state": {"method": "r²SCAN+rVV10", "program": "dft", "energy_above_hull_meV_per_atom": 0, "magnetic_order": "none"}, "notes_on_the_results": {"notes": ["Holes, whose edge lies at a point near k = (0.09, 0.09, 1.39): 0.93 mₑ in the ab plane and 64 along c, with a harmonic mean of 1.38. Their density-of-states mass, with all bands and valleys, is 4.88 mₑ. At the edge's own wavevector, the next band lies 0.72 eV lower. Among the states within 0.1 eV of the edge, that vertical distance falls to about 0.48 eV."]}, "run_times": {"this_property": ["r²SCAN+rVV10 single point with band energies, 2 runs (9 atoms, 49 k-points): 7 s (bands at 1 k-point) and 18 s (bands at 24 k-points) on 4 vCPUs (Intel Xeon).", "r²SCAN+rVV10 single point with band energies, 5 runs (9 atoms, 49 k-points): from 6 s (bands at 104 k-points) to 37 s (bands at 320 k-points) on 16 vCPUs, summing to 1.9 min.", "BoltzTraP2, band interpolation and Boltzmann transport (9 atoms, 3 bands, 514 irreducible k-points): 11 s on 4 vCPUs (AMD EPYC).", "Together these used 32 vCPU-minutes."]}}